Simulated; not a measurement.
{"subject": "Diffusion of one Co adatom on bare Ge(100), with buckled dimers (p(2×2))", "series": ["Adatoms on bare Ge(100), with buckled dimers (p(2×2)), in which the adatom changes", "Co adatoms on bare faces of compounds and semiconductors, in which the substrate changes"], "substrate": "The cell has Ge₅₆H₁₆ and one adatom, in 11.31 × 11.31 Å at 90°, and is 25.2 Å high. The slab was cut from the bulk crystal, with 7 atomic layers and an H-capped back. The lowest 2 layers and their H are held. Its lattice constants are r²SCAN+rVV10's. The p(2×2) buckling stands in for the real face's closely related c(4×2). The clean slab was relaxed in each semilocal method, also from one random shake, after which it distorted by up to 0.13 Å in PBEsol (which lowers the cell by 0.02 eV). Each method keeps its own lowest structure, and the others' began from r²SCAN+rVV10's.", "method": {"r²SCAN+rVV10": "Plane-wave PAW in the DFT code, with a cutoff of 510 eV (the middle of a smooth one), 2 × 2 k-points shifted off Γ, Gaussian smearing of 0.01 eV extrapolated to zero, and a dipole correction. Spin is collinear, with a free moment. Each site and saddle is converged to 0.03 eV/Å on DFT's own forces, and each saddle's DFT curvature along its path is negative or nearly zero, unless a doubt says otherwise. Forces had an SCF tolerance of 1e-6 eV an atom, which is looser than the default. Each energy had the default, and the program's search for lower electronic states.", "rev-vdW-DF2": "Converged in the same way in the same cell, with a cutoff of 510 eV. r²SCAN+rVV10's points didn't give its barriers, so it had a search of its own, from those paths.", "PBEsol": "Converged in the same way in the same cell, with a cutoff of 510 eV. Its points began at r²SCAN+rVV10's, and it had no search of its own for other sites or paths.", "HSE06+D3(BJ)": "Single points on r²SCAN+rVV10's structures, at 510 eV, with the search for lower electronic states. D3 has its published weights, under which its coefficients can jump along a path, so the barriers are HSE06's without it. Only each route's highest saddle was repeated.", "search": "The learned potential PET-OMat-S v1.0.0, corrected to this case's 223 r²SCAN+rVV10 points, proposed the structures. From 19 unlike places it found 30 sites and traced 225 paths between sites. Exchange with the surface's atoms isn't covered. Every energy here is DFT's, but which sites a saddle joins, and the stability of each point in other directions, rest on that corrected potential. One more round let routes stop at minima beneath the surface that lie above the lowest site, and gave no clearly lower route on the corrected potential.", "left_out": "The energies have no zero-point or thermal part, and no spin–orbit coupling. The cell is neutral, and the surface has no defects but those named."}, "known_errors": ["Against 87 measured barriers on flat faces, mostly of metals, r²SCAN+rVV10's median error is 26% (0.08 eV), more often too high than too low, which misses our mark of 20%. Between cases that share an adatom or a substrate and differ by over 0.1 eV, it has the right order in 169 of 186 pairs, with a mean error of 47% of the mean difference. The measurements have errors too, and those of different laboratories sometimes differ severalfold. Only 9 of them aren't on metals (Ge(001), Si(001), TiO2(110), graphene), and there the median error is 31% (0.09 eV), or 26% in PBEsol.", "Against 26 measured adsorption energies of metal atoms, nearly all on metals, r²SCAN+rVV10's median error is 26% (0.53 eV; always guessing the measured median gives 15%), and it binds too strongly in 21. That misses our mark of 10%.", "A harder search from other starts, begun on another potential, was made for 19 random cases of this sort (4 slower ones, on the less symmetric faces above all, had not ended, and may do worse). It changed 1 of 18 barriers by over 0.03 eV (+0.12 eV), and 3 more had a value in only one of the searches. Rearranged structures are only met by chance, and it met one over 0.1 eV below the usual search's lowest in 4 of those cases. In one its lowest site was 0.1 eV (3%) lower.", "Thicker or wider slabs of this sort weren't tried with an adatom."], "meanings": "An adsorption energy is from the clean slab and the free atom, and is negative where the atom binds. A barrier for hopping is the highest saddle on the lowest route that was found from the adatom's lowest site to a copy of it, less that site's energy. A structure counts as rearranged, and not as a site, if an atom of the slab has left its place, or if the adatom lies over 2 Å below where it would touch the slab from above (by covalent radii).", "doubts": ["Some of these results are doubtful; see the notes after them."], "energies_eV": {"barrier for hopping, in the easiest direction": {"r²SCAN+rVV10": 0.805, "rev-vdW-DF2": 1.065}, "barrier for hopping, in any other direction": {"rev-vdW-DF2": 1.469}, "adsorption energy": {"r²SCAN+rVV10": -3.555, "rev-vdW-DF2": -4.361, "PBEsol": -4.92}, "adsorption energy in the rearranged structure": {"r²SCAN+rVV10": -4.408}}, "not_found": ["The barrier for hopping in the easiest direction isn't given in PBEsol, as the search probably missed a lower route.", "The barrier for hopping in the easiest direction isn't given in HSE06, as it repeated only a site of low spin, and puts a saddle of higher spin about as low or lower.", "r²SCAN+rVV10 has no barrier for hopping in any other direction, as it didn't converge on a saddle at the top of the path.", "The adsorption energy isn't given in HSE06+D3(BJ), as it repeated only a site of low spin, and puts a saddle of higher spin about as low or lower."], "agreement_between_methods": ["The barrier for hopping spans 0.260 eV among these 2 methods, or 28% of their mean size.", "The adsorption energy spans 1.365 eV among these 3 methods, or 32% of their mean size.", "They agree on the sign of each energy that more than one of them gives."], "routes_in_r²SCAN+rVV10": {"barrier for hopping, in the easiest direction": "The route runs along the dimer rows. On the corrected potential the route has 18 moves, of 0.1, 0.1, 2.2, 0.1, 4.0, 0.1, 2.2, 0.1, 0.2, 0.1, 2.2, 0.1, 4.0, 0.1, 2.2, 0.1, 0.1 and 0.1 Å, and advances by (-5.7, -5.7) Å. A move of under 0.3 Å is the surface's own rearrangement, such as a dimer's flip."}, "sites_and_saddles_in_r²SCAN+rVV10": {"lowest site": {"nearest_neighbours_A": "2 Ge at 2.28, 2 Ge at 2.30, 1 Ge at 2.34, 1 Ge at 2.65", "height_over_the_clean_slab's_outermost_atom_A": -0.93, "most_displaced_atom_of_the_slab": "Ge, by 0.59 Å", "adatom's_Bader_charge_e": -0.11, "adatom's_Hirshfeld_moment_muB": 1.01, "cell's_moment_muB": 1.0, "highest_filled_and_lowest_empty_level_at_the_sampled_k_points_from_the_vacuum_eV": {"r²SCAN+rVV10": [-4.9, -4.32], "HSE06+D3(BJ)": [-5.03, -4.1]}, "atoms_around_the_adatom_A": "Co 0.00 0.00 0.00; Ge -0.40 -2.22 0.34; Ge 0.27 0.02 -2.26; Ge -1.70 1.51 -0.30; Ge 0.70 2.19 0.20; Ge 1.78 -1.35 -0.69; Ge -2.36 -0.44 1.14; Ge 2.53 0.42 1.01; Ge -1.25 -1.30 -3.62"}, "saddle of the hop in the easiest direction": {"energy_over_the_lowest_site_eV": 0.805, "nearest_neighbours_A": "1 Ge at 2.27, 1 Ge at 2.30", "height_over_the_clean_slab's_outermost_atom_A": 1.2, "most_displaced_atom_of_the_slab": "Ge, by 0.61 Å", "adatom's_Bader_charge_e": 0.26, "adatom's_Hirshfeld_moment_muB": 2.28, "cell's_moment_muB": 3.0, "highest_filled_and_lowest_empty_level_at_the_sampled_k_points_from_the_vacuum_eV": {"r²SCAN+rVV10": [-4.73, -4.23], "HSE06+D3(BJ)": [-4.77, -3.97]}, "adatom's_rough_share_of_the_motion_along_the_path": 0.89, "atoms_around_the_adatom_A": "Co 0.00 0.00 0.00; Ge -1.52 0.23 -1.67; Ge 0.57 -1.74 -1.39; Ge 1.30 2.82 -1.26; Ge -0.38 1.97 -2.93; Ge 2.28 -0.84 -2.92; Ge 3.10 1.29 -2.09"}, "other site 1": {"energy_over_the_lowest_site_eV": 0.076, "nearest_neighbours_A": "1 Ge at 2.15, 2 Ge at 2.25, 1 Ge at 2.29", "height_over_the_clean_slab's_outermost_atom_A": -1.16, "most_displaced_atom_of_the_slab": "Ge, by 1.35 Å, with its neighbours 2 Ge at 2.48, 1 Ge at 2.60, 1 Co at 2.65 Å", "adatom's_Bader_charge_e": -0.23, "adatom's_Hirshfeld_moment_muB": 0.34, "cell's_moment_muB": 1.0, "highest_filled_and_lowest_empty_level_at_the_sampled_k_points_from_the_vacuum_eV": {"r²SCAN+rVV10": [-5.0, -4.75]}, "atoms_around_the_adatom_A": "Co 0.00 0.00 0.00; Ge -0.15 0.15 -2.14; Ge 2.12 0.63 0.41; Ge -0.63 -2.12 0.42; Ge -1.62 1.62 -0.13; Ge 1.82 -1.82 0.63; Ge -2.41 -0.36 1.20; Ge 0.36 2.41 1.20; Ge 1.31 1.54 -3.46; Ge -1.55 -1.32 -3.46; Ge 2.68 -2.69 -1.67"}, "other site 2": {"energy_over_the_lowest_site_eV": 0.139, "nearest_neighbours_A": "1 Ge at 2.15, 1 Ge at 2.24, 1 Ge at 2.25, 1 Ge at 2.27", "height_over_the_clean_slab's_outermost_atom_A": -1.17, "most_displaced_atom_of_the_slab": "Ge, by 1.34 Å, with its neighbours 1 Ge at 2.48, 1 Ge at 2.49, 1 Ge at 2.61, 1 Co at 2.67 Å", "adatom's_Bader_charge_e": -0.23, "adatom's_Hirshfeld_moment_muB": 0.32, "cell's_moment_muB": 1.0, "highest_filled_and_lowest_empty_level_at_the_sampled_k_points_from_the_vacuum_eV": {"r²SCAN+rVV10": [-4.89, -4.7]}, "atoms_around_the_adatom_A": "Co 0.00 0.00 0.00; Ge -0.11 0.11 -2.14; Ge -0.61 -2.11 0.44; Ge 2.10 0.65 0.49; Ge -1.63 1.58 -0.10; Ge 1.85 -1.82 0.64; Ge 0.38 2.45 1.11; Ge -2.42 -0.38 1.26; Ge 1.37 1.50 -3.45; Ge -1.51 -1.35 -3.46; Ge 2.74 -2.72 -1.64"}, "other site 3": {"energy_over_the_lowest_site_eV": 0.282, "nearest_neighbours_A": "1 Ge at 2.22, 1 Ge at 2.25, 1 Ge at 2.33, 2 Ge at 2.43, 1 Ge at 2.66", "height_over_the_clean_slab's_outermost_atom_A": -0.79, "most_displaced_atom_of_the_slab": "Ge, by 1.04 Å, with its neighbours 2 Ge at 2.54, 1 Co at 2.66, 1 Ge at 2.71 Å", "adatom's_Bader_charge_e": -0.06, "adatom's_Hirshfeld_moment_muB": 0.93, "cell's_moment_muB": 1.0, "highest_filled_and_lowest_empty_level_at_the_sampled_k_points_from_the_vacuum_eV": {"r²SCAN+rVV10": [-4.91, -4.65]}, "atoms_around_the_adatom_A": "Co 0.00 0.00 0.00; Ge 1.93 1.08 0.20; Ge 0.94 -1.68 -1.16; Ge -1.63 1.51 -0.70; Ge -0.20 0.17 -2.42; Ge -0.62 -2.23 0.75; Ge -2.49 -0.27 0.89; Ge 0.12 2.67 0.89"}, "rearranged structure": {"energy_over_the_lowest_site_eV": -0.853, "place": "beneath the surface", "nearest_neighbours_A": "1 Ge at 2.34, 1 Ge at 2.40, 2 Ge at 2.53, 1 Ge at 2.57, 1 Ge at 2.58, 1 Ge at 2.61", "height_over_the_clean_slab's_outermost_atom_A": -2.11, "most_displaced_atom_of_the_slab": "Ge, by 0.99 Å, with its neighbours 1 Ge at 2.50, 1 Ge at 2.53, 1 Co at 2.58, 1 Ge at 2.64 Å", "adatom's_Bader_charge_e": 0.04, "adatom's_Hirshfeld_moment_muB": 1.11, "cell's_moment_muB": 1.0, "highest_filled_and_lowest_empty_level_at_the_sampled_k_points_from_the_vacuum_eV": {"r²SCAN+rVV10": [-4.88, -4.41]}, "atoms_around_the_adatom_A": "Co 0.00 0.00 0.00; Ge -1.59 -1.55 -0.72; Ge 0.13 0.17 -2.39; Ge 0.46 -2.40 0.65; Ge -2.40 0.53 0.59; Ge 1.55 1.71 -1.13; Ge 1.18 -0.58 2.22; Ge -0.66 1.31 2.16; Ge 2.82 0.24 0.48; Ge 0.28 3.00 0.54; Ge -3.35 -1.60 1.40; Ge -1.68 -3.39 1.28"}}, "in_the_other_searches": {"rev-vdW-DF2": {"lowest site": {"nearest_neighbours_A": "1 Ge at 2.19, 2 Ge at 2.23, 1 Ge at 2.30", "size_of_the_adatom's_moment_muB": 0.0}, "saddle of the easiest hop": {"nearest_neighbours_A": "1 Ge at 2.28, 1 Ge at 2.42, 2 Ge at 2.45, 1 Ge at 2.46, 1 Ge at 2.55", "size_of_the_adatom's_moment_muB": 0.87}}}, "clean_surface": {"band_edges_on_a_Γ_centred_2x2_mesh_from_the_vacuum_eV": {"r²SCAN+rVV10": [-4.95, -4.65], "HSE06+D3(BJ)": [-5.05, -4.41]}, "the_same_at_the_k_points_of_the_adatom's_runs,_which_can_miss_the_edges": {"r²SCAN+rVV10": [-5.0, -4.58], "HSE06+D3(BJ)": [-5.1, -4.34]}}, "free_atom": {"moment_muB": {"r²SCAN+rVV10": 3.0, "rev-vdW-DF2": 3.0, "PBEsol": 3.0, "HSE06+D3(BJ)": 3.0}}, "notes_on_the_results": {"doubts": ["The search in r²SCAN+rVV10 and rev-vdW-DF2 ended with a site or path that DFT hadn't converged and that might change a barrier.", "The search in r²SCAN+rVV10 and rev-vdW-DF2 stopped at its limit of paths or time, with rival routes untraced, so a barrier may be too high, and the direction that is called the easiest is only the easiest that was found.", "In r²SCAN+rVV10 and rev-vdW-DF2 the routes are those of an earlier round of the search. The last round's corrected potential lost one of them, or put its site or top at a point that DFT hadn't converged, within 0.1 eV.", "The search met a structure in which the atom has gone beneath the surface, or displaced or reacted with its atoms, and which is 0.85 eV lower in r²SCAN+rVV10 and 0.48 eV lower in rev-vdW-DF2. So any barriers are those of a metastable adatom, and the barrier to that structure, which wasn't calculated, may be lower.", "In r²SCAN+rVV10 and rev-vdW-DF2 a path between sites that is lower than the hop leads down into a rearranged structure, on the corrected potential. It wasn't counted as a hop, so the atom may well sink or react before it hops, and no rates are given.", "At the lowest site the atom lies within the top layers, with six or more of their atoms around it, so it is no ordinary adatom.", "At the other site 1 an atom far from the adatom has moved by 0.9 Å, so its energy probably depends on the cell's size.", "At the other site 2 an atom far from the adatom has moved by 0.9 Å, so its energy probably depends on the cell's size.", "At the other site 3 an atom far from the adatom has moved by 1.0 Å, so its energy probably depends on the cell's size.", "At the rearranged structure an atom far from the adatom has moved by 0.9 Å, so its energy probably depends on the cell's size.", "In r²SCAN+rVV10, PBEsol and HSE06+D3(BJ) the spin differs between a site and its saddle. The barrier assumes that it changes freely, and a crossing of the two states elsewhere on the path could lie higher.", "The methods give the adatom unlike spins at its lowest site, with 1.0 μB in r²SCAN+rVV10, 0.0 μB in rev-vdW-DF2, 0.0 μB in PBEsol and 1.4 μB in HSE06+D3(BJ)."]}, "run_times": ["r²SCAN+rVV10 relaxation of a clean slab (72 atoms): 146 s on 16 vCPUs (AMD EPYC).", "search for sites and paths on the learned potential PET-OMat-S v1.0.0 (73 atoms): 2,451 s on 8 vCPUs (AMD EPYC).", "r²SCAN+rVV10 single points that steer the search in the DFT code, 64 runs (73 atoms): 205 to 1,115 s each on 16 vCPUs (AMD EPYC, AMD EPYC 9755, Intel Xeon, Intel Xeon 6975P-C, Intel Xeon Platinum 8488C).", "search for sites and paths on the learned potential PET-OMat-S v1.0.0, corrected to the DFT points so far, 23 runs (73 atoms): 1,685 to 10,240 s each on 16 vCPUs (AMD EPYC, Intel Xeon).", "r²SCAN+rVV10 points that settle a minimum, and its search for lower states, in the DFT code, 6 runs (73 atoms): 384 to 1,433 s each on 16 vCPUs (AMD EPYC, Intel Xeon).", "r²SCAN+rVV10 points that settle a saddle, and its search for lower states, in the DFT code, 11 runs (73 atoms): 596 to 4,017 s each on 16 vCPUs (AMD EPYC, Intel Xeon).", "r²SCAN+rVV10 single point of a clean slab, with the search for lower states, in the DFT code (72 atoms): 133 s on 16 vCPUs (AMD EPYC).", "r²SCAN+rVV10 states of a free atom in the DFT code (1 atoms): 152 s on 8 vCPUs (AMD EPYC).", "r²SCAN+rVV10 single point of a clean slab, for its band edges, in the DFT code (72 atoms): 8 s on one H100.", "r²SCAN+rVV10 single points for the adatom's vibrations in the DFT code, 2 runs (73 atoms): 489 to 820 s each on 16 vCPUs (Intel Xeon 6975P-C).", "rev-vdW-DF2 relaxation of a clean slab, 2 runs (72 atoms): 37 to 147 s each on 16 vCPUs (AMD EPYC).", "rev-vdW-DF2 single point of a clean slab, with the search for lower states, in the DFT code (72 atoms): 95 s on 16 vCPUs (AMD EPYC).", "rev-vdW-DF2 states of a free atom in the DFT code (1 atoms): 67 s on 8 vCPUs (AMD EPYC).", "rev-vdW-DF2 points that settle a saddle, and its search for lower states, in the DFT code (73 atoms): 523 s on 16 vCPUs (Intel Xeon 6975P-C).", "rev-vdW-DF2 points that settle a minimum, and its search for lower states, in the DFT code, 3 runs (73 atoms): 468 to 1,383 s each on 16 vCPUs (AMD EPYC 9755, Intel Xeon 6975P-C).", "rev-vdW-DF2 single points that steer the search in the DFT code, 12 runs (73 atoms): 205 to 460 s each on 16 vCPUs (AMD EPYC 9755, Intel Xeon 6975P-C, Intel Xeon Platinum 8488C).", "rev-vdW-DF2 single points that steer the search in the DFT code, 116 runs (73 atoms): 12 to 51 s each on one H100.", "rev-vdW-DF2 points that settle a saddle, and its search for lower states, in the DFT code, 41 runs (73 atoms): 38 to 184 s each on one H100.", "rev-vdW-DF2 points that settle a minimum, and its search for lower states, in the DFT code, 6 runs (73 atoms): 35 to 56 s each on one H100.", "PBEsol relaxation of a clean slab, 2 runs (72 atoms): 24 to 127 s each on 16 vCPUs (AMD EPYC).", "PBEsol single point of a clean slab, with the search for lower states, in the DFT code (72 atoms): 81 s on 16 vCPUs (AMD EPYC).", "PBEsol states of a free atom in the DFT code (1 atoms): 52 s on 8 vCPUs (AMD EPYC).", "PBEsol points that settle a saddle, and its search for lower states, in the DFT code (73 atoms): 682 s on 16 vCPUs (AMD EPYC 9755).", "PBEsol points that settle a minimum, and its search for lower states, in the DFT code, 3 runs (73 atoms): 318 to 523 s each on 16 vCPUs (Intel Xeon 6975P-C).", "HSE06+D3(BJ) single point of a clean slab, with the search for lower states, in the DFT code (72 atoms): 41 s on one H200.", "HSE06+D3(BJ) states of a free atom in the DFT code (1 atoms): 136 s on 8 vCPUs (AMD EPYC).", "HSE06+D3(BJ) single point of a clean slab, for its band edges, in the DFT code (72 atoms): 12 s on one H200.", "HSE06+D3(BJ) single points, with the search for lower states, in the DFT code (73 atoms): 137 s on one H100."]}